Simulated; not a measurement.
{"formula": "Mg2GeO4", "space_group": "Fd-3m", "property": "point defect", "of": {"defect": "O vacancy"}, "method": {"name": "DD-RSH-CAM supercell at one k-point, with the atoms held where r²SCAN left them after a search in PBEsol, and corrected for its size", "program": "VASP 6.6.1, with our DFT code for the band gap and the permittivities, and pydefect 0.10.1 for the correction", "known_error": "Seven anion vacancies' levels were 0.2 eV from measured ones on average."}, "notes": ["Charges from +2 to 0 were calculated, in a supercell of 84 atoms whose images lie 10.1 Å apart. There, at one mean-value k-point, away from Γ, VASP relaxed six defect structures with PBEsol, and then, with r²SCAN, the best at each charge that the defect held. A relaxation stops, often at its first step in the second functional, once it is predicted to gain under 4 meV more in the first or 8 meV in the second, and that gain is counted. One that runs out of steps may have up to 50 meV left. The size correction (after Kumagai and Oba) uses a static permittivity of 8.0.", "In our tests on nine oxides of Zn, Cd or main-group metals, DD-RSH-CAM's gap was always wider than the measured one, by 0.7 eV on average. So this gap may be too wide, and levels may lie nearer one edge or both than is given.", "The remaining notes are on the crystal's structure and ground state.", "The measured crystal that matches it was made under high pressure, and may be only metastable at normal pressure.", "The gap in r²SCAN is typically 20 to 30% too narrow, by our tests."], "caution": "Some of these results are doubtful; see the notes after them.", "structure": {"origin_choice": 2, "cell": {"a": 8.248}, "sites": [["Mg", "16c", 0, 0, 0], ["Ge", "8b", 0.375, 0.375, 0.375], ["O", "32e", 0.2502, 0.2502, 0.2502]], "relaxed_in": "r²SCAN", "starting_structure": "a measured one from the Crystallography Open Database"}, "values": {"host_band_gap_eV": 7.21, "stable_charges": [2, 1, 0], "further_charges_may_be_stable": true, "transition_levels": [{"charges": "+2/+1", "above_valence_band_eV": 3.68, "below_conduction_band_eV": 3.53}, {"charges": "+1/0", "above_valence_band_eV": 4.03, "below_conduction_band_eV": 3.18}]}, "ground_state": {"method": "r²SCAN", "program": "our DFT code", "energy_above_hull_meV_per_atom": 0, "magnetic_order": "none"}, "notes_on_the_results": {"notes": ["VASP then ran DD-RSH-CAM on three of the defect's structures and on the perfect cell, with the atoms held. Those are the states that were stable in r²SCAN or might become so, and the hybrid hasn't tested any other charge. The valence-band top is the perfect cell's highest level, moved by r²SCAN's step from its k-point to the true top, and the gap of 7.2 eV is DD-RSH-CAM's by our DFT code. DD-RSH-CAM's share of exact exchange falls from 100% at short range to 32% at long range, which is the inverse of the crystal's electronic permittivity, and is half way between at 0.3 Å.", "As the Fermi level rises through the gap, the defect's charge goes from +2 to +1, then 0. (+2/+1) lies 3.68 eV above the valence-band top and 3.53 eV below the conduction-band bottom. (+1/0) lies 4.03 eV above the valence-band top and 3.18 eV below the conduction-band bottom. No negative state was found to be stable in the gap.", "Counting from the valence-band top, the study from r²SCAN's energies, in HSE06's gap of 5.2 eV, has (+2/+1) at 2.12 eV; (+1/0) at 2.55 eV. That puts (+2/+1) 3.10 eV and (+1/0) 2.67 eV below HSE06's conduction-band bottom.", "At a charge of +2, its nearest Ge (at first 1.78 Å away) moves about 0.85 Å outwards, and its 3 nearest Mg (at first 2.06 Å away) move about 0.2 Å outwards. At a charge of +1, with one unpaired electron and 43% of the atoms' spin on one Ge, its nearest Ge (at first 1.78 Å away) moves about 0.05 Å outwards, and its 3 nearest Mg (at first 2.06 Å away) move about 0.15 Å outwards. At a charge of 0, its nearest Ge (at first 1.78 Å away) moves about 0.2 Å inwards, and its 3 nearest Mg (at first 2.06 Å away) move about 0.1 Å outwards.", "At a charge of +1, DD-RSH-CAM leaves a force of 1.3 eV/Å, net of any in the perfect cell, on an atom, so that state might gain up to some tenths of an eV by relaxing.", "No run was made at a negative charge, since the search stops where PBEsol shows no level of the defect's own for more electrons, so such a state isn't ruled out.", "The remaining notes are on the crystal's structure and ground state.", "Learned potentials relaxed some other structures of this formula and put them higher, and DFT didn't calculate them, so one may still be lower."]}, "run_times": {"this_property": ["Our DFT code, r²SCAN DFPT permittivity and Born charges with their ground state (14 atoms, 4×4×4 k-mesh, 4×4×4 k-mesh for the field's response in a reduced basis): 2.4 min on 4 vCPUs (Intel Xeon).", "Our DFT code, RPA@r²SCAN dielectric matrix at one q-point with its ground state (14 atoms, 4 k-points, 1,259 empty bands, 150 eV screening cutoff): 11 s on 16 vCPUs (AMD EPYC).", "Our DFT code, DD-RSH-CAM single point (14 atoms, 4×4×4 k-mesh): 13 s on 16 vCPUs (AMD EPYC).", "Our DFT code, r²SCAN single point (14 atoms, 4×4×4 k-mesh): 2 s on 4 vCPUs (AMD EPYC).", "Our DFT code, HSE06 single point (14 atoms, 4×4×4 k-mesh): 8 s on 16 vCPUs (AMD EPYC).", "Our DFT code, r²SCAN single point with band energies (14 atoms, 5×5×5 k-mesh, bands at 4 k-points): 2 s on 4 vCPUs (AMD EPYC).", "Our DFT code, r²SCAN DFPT Γ-point phonons, permittivity and Born charges with their ground state (14 atoms, 4×4×4 k-mesh, 4×4×4 k-mesh for the field's response in a reduced basis): 1.7 min on 16 vCPUs (Intel Xeon).", "pydefect, finite-size charge corrections, 8 runs: 1 to 3 s each on 4 vCPUs (Intel Xeon), summing to 16 s.", "Its runs, timed or not, include those on the perfect crystal, and the semilocal search for the defect's structures."]}}